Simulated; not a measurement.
{"formula": "Rb2SiS3", "space_group": "C2/m", "property": "lattice thermal conductivity", "of": {"temperature_K": 300}, "method": {"name": "the phonons' Boltzmann equation with three-phonon, four-phonon and isotope scattering, and wave-like tunnelling between branches, on forces from r²SCAN+rVV10", "program": "The DFT code, phono3py 4.13 and FourPhonon 1.3, with our own scripts for the force constants", "known_error": "In our test of r²SCAN near 300 K on 7 crystals with such strongly damped phonons, it was typically a factor of 1.4 from the measured value, and mostly too low."}, "notes": ["The conductivity is a mean over directions, for the perfect lattice as it is at 0 K, whether or not that survives to this temperature.", "The force constants were fitted to the forces in 118 randomly displaced supercells, with Born charges found by perturbation theory with r²SCAN.", "The strongest bonds set the cubic forces' share, which says little of a loosely held atom.", "The carriers' medians are weighted by the heat that each mode carries, and that of the free path needn't be the product of the other two. These medians follow whichever modes still carry the heat, so more scattering can raise them.", "Branches are counted from the lowest at each wavevector.", "The phonons' mesh has 770 wavevectors, and a listed mode's share of the heat is that of all its equivalent wavevectors together. The modes nearest Γ also stand for the longer waves that the mesh misses, so their shares, and those of the lowest frequencies, depend on the mesh. The four-phonon rates are sampled at random, so the lifetime and share of a mode that is scattered mostly that way can be far off.", "Tunnelling between branches is in the conductivity, and is left out of the shares of the heat and of the medians.", "An element's sites are numbered in the order in which the structure lists them.", "Wavevectors q are in the reciprocal axes of the conventional cell.", "The remaining notes are on the crystal's structure and ground state.", "The gap in r²SCAN+rVV10 is typically 20 to 30% too narrow, by our tests."], "caution": "Some of these results are doubtful; see the notes after them.", "structure": {"cell": {"a": 13.145, "b": 6.821, "c": 9.48, "beta": 124.97}, "sites": [["Rb", "4i", 0.0809, 0, 0.3615], ["Rb", "4i", 0.303, 0, 0.1868], ["Si", "4i", 0.3844, 0, 0.8207], ["S", "4g", 0, 0.2627, 0], ["S", "4i", 0.2106, 0, 0.7773], ["S", "4i", 0.389, 0, 0.6059]], "relaxed_in": "r²SCAN+rVV10", "starting_structure": "a measured one from the Crystallography Open Database"}, "values": {"conductivity_W_per_m_K": 0.8, "conductivity_by_axis_W_per_m_K": {"a": 0.68, "b": 1.0, "c": 0.62}, "principal_conductivities_W_per_m_K": [0.61, 0.77, 1.0], "isotopically_pure_conductivity_W_per_m_K": 0.81, "conductivity_in_100_nm_grains_W_per_m_K": 0.71, "conductivity_by_axis_within_one_100_nm_grain_W_per_m_K": {"a": 0.61, "b": 0.89, "c": 0.54}, "frequency_below_which_heat_is_carried_in_100_nm_grains_cm-1": {"50%": 37, "90%": 112}, "percent_of_heat_by_the_lowest_three_branches_in_100_nm_grains": 63, "lattice_thermal_diffusivity_mm2_per_s": 0.63, "isochoric_heat_capacity_MJ_per_m3_K": 1.28, "heat_carriers": {"median_free_path_nm": 8.9, "median_speed_km_per_s": 1.9, "median_lifetime_ps": 3.7, "percent_of_heat_capacity_that_carries_half_the_heat": 1.4}, "frequency_below_which_heat_is_carried_cm-1": {"50%": 35, "90%": 101}, "percent_of_heat_by_frequency_cm-1": {"0 to 100": 90, "100 to 200": 2, "200 to 300": 0, "300 to 400": 0, "400 to 500": 1, "500 to 600": 5, "over 600": 1}, "percent_of_heat_by_branch": {"1": 20, "2": 27, "3": 20, "4": 6, "5": 3, "6": 3, "7 to 36": 21}, "modes_that_carry_the_most_heat": [{"branch": 3, "at": "q = (1/5, 1/11, −1/7)", "equivalent_wavevectors": 4, "frequency_cm-1": 22, "speed_km_per_s": 3.2, "lifetime_ps": 20, "percent_of_heat": 3.0}, {"branch": 3, "at": "q = (0, 1/11, 0)", "equivalent_wavevectors": 2, "frequency_cm-1": 18, "speed_km_per_s": 4.0, "lifetime_ps": 20, "percent_of_heat": 2.2}, {"branch": 2, "at": "q = (0, 1/11, 0)", "equivalent_wavevectors": 2, "frequency_cm-1": 7, "speed_km_per_s": 1.6, "lifetime_ps": 110, "percent_of_heat": 1.9}, {"branch": 2, "at": "q = (1/5, 1/11, 0)", "equivalent_wavevectors": 4, "frequency_cm-1": 18, "speed_km_per_s": 3.3, "lifetime_ps": 11, "percent_of_heat": 1.7}, {"branch": 3, "at": "q = (1/5, 0, −1/7)", "equivalent_wavevectors": 2, "frequency_cm-1": 19, "speed_km_per_s": 3.2, "lifetime_ps": 15, "percent_of_heat": 1.4}, {"branch": 2, "at": "q = (1/5, 0, 0)", "equivalent_wavevectors": 2, "frequency_cm-1": 12, "speed_km_per_s": 2.2, "lifetime_ps": 27, "percent_of_heat": 1.3}, {"branch": 3, "at": "q = (1/5, 1/11, 0)", "equivalent_wavevectors": 4, "frequency_cm-1": 26, "speed_km_per_s": 3.6, "lifetime_ps": 6.1, "percent_of_heat": 1.2}, {"branch": 2, "at": "q = (0, 1/11, 1/7)", "equivalent_wavevectors": 4, "frequency_cm-1": 18, "speed_km_per_s": 2.8, "lifetime_ps": 9.9, "percent_of_heat": 1.2}], "heat_capacity_weighted_anharmonic_linewidth_percent_of_frequency": 5.4, "cubic_forces_at_classical_thermal_displacements_percent_of_harmonic": 19, "four_phonon_percent_of_heat_carrying_phonons_scattering": 23, "tunnelling_percent_of_conductivity": 18}, "ground_state": {"method": "r²SCAN+rVV10", "program": "dft", "energy_above_hull_meV_per_atom": 0, "magnetic_order": "none"}, "notes_on_the_results": {"notes": ["The direction of the lowest principal value lies 13° from c.", "The conductivity would be 30% higher without four-phonon scattering, and 1% lower in the relaxation-time approximation.", "Our own correction for the longest sound waves, which phono3py's mesh samples poorly, gives 8% of the conductivity.", "The grains' walls are taken to scatter every phonon. The conductivity in grains includes 0.15 W/(m K) of tunnelling, which was calculated again with the walls' scattering added to the modes' widths. The values by axis within one grain include tunnelling.", "Tunnelling isn't calculated again for the mean values without four-phonon scattering and with one isotope of each element, but is held at 0.15 W/(m K).", "By the fitted force constants, the lowest optical mode at Γ is 34 cm⁻¹, moving the atoms mostly along b, with 55% of its kinetic energy on Rb (54% on Rb2) and 43% on S (29% on S2 and 14% on S1); and the lowest mode of the waves that double the cell, at q = (0, 0, 1/2), is 28 cm⁻¹, moving the atoms mostly along b, with 59% of its kinetic energy on Rb (42% on Rb2 and 17% on Rb1) and 38% on S (24% on S2 and 10% on S1). Under 40 cm⁻¹ the fit can be off by tens of cm⁻¹, and can hide a weak instability. A mode can be low because its atoms are heavy, so these shares needn't show which atom is held most loosely.", "At 300 K its phonons are strongly damped. Heat then also shifts their frequencies, which is left out, and can change the value by a third or more.", "A separate calculation of its harmonic spectrum, by frozen waves, found no imaginary mode at its own wavevectors."]}, "run_times": {"this_property": ["Drawing of randomly displaced supercells: 1 s on 4 vCPUs (AMD EPYC).", "r²SCAN+rVV10 single point, 122 runs: from 6 s (36 atoms, 2×2×2 k-mesh) to 18 s (60 atoms, 6 k-points) on 16 vCPUs (AMD EPYC), summing to 22 min.", "r²SCAN DFPT permittivity and Born charges with their ground state (12 atoms, 36 k-points, further k-points of its own for the field's response): 19 s on 16 vCPUs (AMD EPYC).", "phono3py and FourPhonon, phonon Boltzmann transport with three-phonon scattering and randomly sampled four-phonon processes, after a fit of force constants to given forces (12 atoms, 770 three-phonon q-points): 6.6 min on 16 vCPUs (Intel Xeon).", "Together these used 7.7 vCPU-hours."]}}